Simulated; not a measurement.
{"formula": "RbPtF6", "space_group": "P-1", "property": "orbital make-up of the electronic states", "method": {"name": "r²SCAN, with Löwdin's projections of the states", "program": "our DFT code", "known_error": "In our tests on 61 crystals, our DFT code and VASP agreed within 0.05 eV on a centre and 1 point on a share nine times in ten, but another choice of orbitals often changes a share by 10 to 60% of itself, and typically moves a centre by 0.1 eV, or by 0.3 for an early metal's d and 0.7 for a metal's p."}, "notes": ["Our DFT code projects the states on free atoms' orbitals, made orthogonal by Löwdin's method, and our own script averages over energy, so counts and shares are approximate.", "A shell's centre is the mean energy of the middle 80% of its filled states, over all its element's atoms, and its marks are the means around their 10% and 90% points. Its count includes its share of the bonds, so a formally empty shell has one too.", "What a shell has below the lowest energy that is counted, as in the 2s bands of N, O and F, is left out, so its count can be short.", "Energies are from the valence-band top, and states are counted down to −12 eV, or −17 for Rb 4p. A shell may have gaps between its marks, so its centre is a mean and needn't be a level. Weight in a distant band can pull a mark far out, and the centre too.", "The shares of the highest filled and the lowest empty state are means over any states that are degenerate with them. Those within 0.3 eV can differ, since a flatter band nearby can outweigh that state.", "The rest of the states lies in shells that aren't named, such as most elements' outer s, or in no orbital, as between the atoms. Most metals' empty p shells aren't projected on, so their neighbours' counts and shares take in part of that weight.", "These states are calculated without spin–orbit coupling, which would split Pt 5d and Rb 4p, and could mix or swap the make-up of the band edges.", "The remaining notes are on the crystal's structure and ground state.", "The ground state's two gaps alone don't show whether spin–orbit coupling has inverted the bands.", "The magnetic orders were compared without spin–orbit coupling, which is strong on Pt, and can change which is lowest.", "r²SCAN can choose the wrong magnetic order, or give one to a crystal that really has none."], "caution": "The crystal's structure or ground state is in some doubt; see the notes after the results.", "values": {"filled_shells": {"Rb 4p": {"electrons_per_atom": 6.0, "centre_eV": -7.52, "lower_mark_eV": -7.6, "upper_mark_eV": -6.7}, "Pt 5d": {"electrons_per_atom": 7.0, "centre_eV": -4.42, "lower_mark_eV": -6.8, "upper_mark_eV": -0.2}, "F 2p": {"electrons_per_atom": 5.5, "centre_eV": -3.15, "lower_mark_eV": -6.0, "upper_mark_eV": -1.3}}, "shares_within_0.3_eV_of_the_valence_band_top_percent": {"F 2p": 55, "Pt 5d": 43, "the rest": 2}, "shares_within_0.3_eV_of_the_conduction_band_bottom_percent": {"F 2p": 52, "Pt 5d": 47, "the rest": 1}, "shares_of_the_highest_filled_state_percent": {"F 2p": 57, "Pt 5d": 41, "the rest": 1}, "shares_of_the_lowest_empty_state_percent": {"F 2p": 50, "Pt 5d": 49, "the rest": 2}, "other_spins_edge_below_the_valence_band_top_eV": 0.21, "other_spins_edge_above_the_conduction_band_bottom_eV": 3.23, "top_and_bottom_have_opposite_spins": false}, "structure": {"cell": {"a": 4.96, "b": 5.032, "c": 5.157, "alpha": 97.63, "beta": 96.54, "gamma": 97.57}, "sites": [["Rb", "1a", 0, 0, 0], ["Pt", "1h", 0.5, 0.5, 0.5], ["F", "2i", 0.1809, 0.5794, 0.3078], ["F", "2i", 0.2938, 0.183, 0.5729], ["F", "2i", 0.4253, 0.709, 0.8169]], "relaxed_in": "r²SCAN", "starting_structure": "a calculated one, made by putting other elements into a structure from the Materials Project or the Crystallography Open Database and relaxing it with the learned potential PET-OMat"}, "ground_state": {"method": "r²SCAN", "program": "our DFT code", "energy_above_hull_meV_per_atom": 0, "magnetic_order": "ferromagnetic"}, "notes_on_the_results": {"notes": ["The highest energy at which Rb 4p holds most of the states is −7.39 eV, and the next band begins 0.25 eV above that.", "The remaining notes are on the crystal's structure and ground state.", "The crystal's relaxation began in space group R-3m with 8 atoms in the primitive cell, and didn't keep that symmetry.", "Without a U, the gap in r²SCAN of a compound with moments on an open d shell can be several times too narrow.", "Spin–orbit coupling takes the ground state's largest spin moment from 0.39 to 0.20 μB."]}, "run_times": {"this_property": ["Our DFT code, r²SCAN single point with density of states (32 atoms, 112 k-points, 396-point k-mesh for the density of states, spin-polarised): 9.7 min on 16 vCPUs (Intel Xeon)."]}}